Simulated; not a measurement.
{"formula": "YFe2Si2", "space_group": "I4/mmm", "property": "magnetocrystalline anisotropy and orbital moments", "method": {"name": "r²SCAN with spin–orbit coupling, in the projected form, by second variation, summed by tetrahedra", "program": "dft", "known_error": "On 20 ferromagnetic metals in our tests, given their measured structures and orders, it had the measured easy direction for 16 and the anisotropy constant within a factor of two for 10, but another order can reverse its sign. r²SCAN has no unique form for spins that can tilt. On 60 random magnets with small cells, in the DFT code but with smearing, older PAW data and coarser k-meshes, the spin–orbit part in its multicollinear form, which we trust less, differed from the projected form's by a median of 21%, and had the other sign for 6. In the projected form, second variation came within 10% of self-consistent runs for 56 of the 58 of those that had both."}, "notes": ["These values belong to the calculated collinear order, which may well not be the real one, and another order would have others.", "The anisotropy is for 0 K, and includes the dipolar energy. We haven't tested the orbital moments against measurements.", "The remaining notes are on the crystal's structure and ground state.", "r²SCAN can give a metal moments that are too large, or that the real one lacks, and can choose the wrong order."], "caution": "The crystal's structure or ground state is in some doubt; see the notes after the results.", "values": {"anisotropy_constant_MJ_per_m3": -0.66, "anisotropy_energy_meV_per_magnetic_atom": -0.16, "easy_plane_at_right_angles_to": "c", "direction_is_clear_of_the_k_point_error": true, "field_that_turns_it_out_of_the_plane_T": 2.2, "spin_magnetisation_T": 0.75, "orbital_moments_μB": {"spins along c": {"Y": 0.004, "Fe": 0.066, "Si": -0.001}, "spins along a": {"Y": 0.011, "Fe": 0.065, "Si": -0.002}}}, "structure": {"cell": {"a": 3.863, "c": 10.456}, "sites": [["Y", "2a", 0, 0, 0], ["Fe", "4d", 0, 0.5, 0.25], ["Si", "4e", 0, 0, 0.3857]], "relaxed_in": "r²SCAN", "starting_structure": "a calculated one from the Materials Project"}, "ground_state": {"method": "r²SCAN", "program": "dft", "energy_above_hull_meV_per_atom": 0, "magnetic_order": "ferromagnetic"}, "notes_on_the_results": {"notes": ["Spin–orbit coupling is added to the collinear state by second variation. In r²SCAN the spin moments within atomic spheres are Fe 2.60, Si −0.06 μB.", "The spins lie in the plane at right angles to c. Along c they cost 0.162 meV per magnetic atom more, so K = −0.66 MJ/m³.", "In meV per magnetic atom, the energy along a less that along c is made of −0.108 from spin–orbit coupling in second variation with smearing, +0.002 from removing the smearing and −0.055 from the dipolar fields between the atoms (without a sample's shape). Half the change in each element's spin–orbit energy is Y −0.047, Fe −0.060, Si +0.001. That splits what two elements cause together equally between them, and would add up to the first part if second order were exact.", "Orbital moments are means over a site's atoms, projected on orthogonalised (Löwdin) atomic orbitals, in second variation, and positive where parallel to the atom's spin.", "As a magnet it has no easy axis, and so no magnetic hardness.", "The dipolar part is summed over the spin density of the run without spin–orbit coupling. It leaves out each atom's field on itself, taking an atom to be all the points that lie nearest to it. With touching spheres as the atoms, it would be −0.054 meV per magnetic atom, in place of −0.055.", "In its projected form, r²SCAN sees the spin density only along the direction that is being tested, so a tilt of the spins away from that direction has no exchange field.", "The finest k-mesh has 4,096 points. The directions' energies are summed on it by tetrahedra, which have no smearing but converge more slowly with the k-mesh. The density, the spin and orbital moments and the elements' shares have a Gaussian smearing of 0.1 eV. The PAW data and the cutoff, of 561 eV, are the defaults of the DFT code.", "The remaining notes are on the crystal's structure and ground state.", "Learned potentials relaxed some other structures of this formula and put them higher, and DFT didn't calculate them, so one may still be lower."]}, "run_times": {"this_property": ["r²SCAN single point (5 atoms, 512 k-points, spin-polarised): 14 s on 4 vCPUs (Intel Xeon).", "NumPy and SciPy, dipolar sum over the spin density: 3 s on 4 vCPUs (Intel Xeon).", "r²SCAN single point with force-theorem magnetic anisotropy, continued from the converged state, 2 runs (5 atoms, 512 k-points, spin-polarised): 30 s and 87 s (4,096-point k-mesh for the non-self-consistent bands) on 4 vCPUs (Intel Xeon).", "Together these used 8.9 vCPU-minutes."]}}